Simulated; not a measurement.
{"formula": "CeVO4", "space_group": "I4_1/amd", "property": "relaxed structure and ground state", "method": {"name": "MS2", "program": "VASP 6.6.1", "in_general": "The crystal is relaxed with density functional theory in VASP, a plane-wave PAW code, using MS2, a meta-GGA functional, with spin. DFT starts from a learned potential's guess (PET-MAD or PET-OMat) where that lies near the starting structure, and from the starting structure too where the guess goes far. A few collinear magnetic orders are tried wherever a moment survives, and the relaxation keeps the starting symmetry unless such an order lowers it. All this is at 0 K, for perfectly ordered crystals, without zero-point energy, spin–orbit coupling, a Hubbard U or long-range dispersion forces. VASP gives the energies, forces and stresses, and our own optimiser moves the atoms and the cell, with the stress corrected for the finite cutoff. In our tests, runs on one structure settled in states up to 0.17 eV per atom apart, and volumes were up to 8% too small.", "caveats": ["The ground state's runs didn't search the filling of the open d or f shell, so a state of lower energy, perhaps with a gap, may have been missed.", "In our tests on magnetic metals, MS2's runs in VASP on one structure settled in states up to 0.17 eV per atom apart."]}, "notes": ["Ce's 4f electrons are in the valence. Functionals often place such levels poorly, and we haven't tested MS2 on them."], "caution": "Some of these results are doubtful; see the notes after them.", "structure": {"origin_choice": 2, "cell": {"a": 7.364, "c": 6.458}, "sites": [["Ce", "4a", 0, 0.75, 0.125], ["V", "4b", 0, 0.25, 0.375], ["O", "16h", 0, 0.0693, 0.2073]], "relaxed_in": "MS2", "starting_structure": "a measured one from the Crystallography Open Database", "before_relaxation": {"space_group": "I4_1/amd", "origin_choice": 2, "cell": {"a": 7.383, "c": 6.485}, "sites": [["Ce", "4a", 0, 0.75, 0.125], ["V", "4b", 0, 0.25, 0.375], ["O", "16h", 0, 0.0717, 0.2066]]}}, "values": {"volume_Å3_per_atom": 14.59, "density_g_per_cm3": 4.84, "formation_energy_eV_per_atom": -3.059, "band_gap_eV": 0.0, "magnetic_order": "ferromagnetic", "net_spin_moment_μB_per_formula_unit": 1.0, "largest_atomic_spin_moment_μB": 0.88}, "measured": ["Measured at an unlisted temperature: a = 7.383 Å and c = 6.485 Å (Zeitschrift für Naturforschung B 45, 598, 1990; COD 7223689). The relaxed volume is 0.9% smaller. In the measured cell, the relaxed fractional coordinates put every atom within 0.02 Å of its measured place."], "notes_on_the_results": {"notes": ["Relaxed CeVO₄: space group I4_1/amd, 12 atoms in the primitive cell, 14.59 Å³ per atom, 4.84 g/cm³", "Neighbours: Ce has 8 O (4 at 2.41 and 4 at 2.53 Å) [distorted CeO₈ triangular dodecahedron]. V has 4 O at 1.72 Å [VO₄ tetrahedron, angles 102 to 113°]. O has 1 V at 1.72 Å and 2 Ce at 2.41 and 2.53 Å. The shortest Ce–V distance is 3.23 Å.", "Formation energy: −3.059 eV per atom, from fcc Ce (space group Fm-3m), bcc V (space group Im-3m) and O₂ molecules.", "Magnetism: undecided, since the lowest states are too close to rank with confidence. One has opposed spins and no net moment, and the results here are for another, which is ferromagnetic, with a net moment of 1.00 μB per formula unit (μ₀M = 0.133 T). The moments within atomic spheres, whose radii are about 0.4 of each atom's shortest bond and so grow with it, are Ce 0.88, V 0.04 μB.", "This is the lowest state found from nine collinear starts. On the structure relaxed from parallel spins, rougher runs with fewer k-points give the states these energies in meV per Ce, by the share of Ce–Ce pairs that are opposed: half at 4.02 Å, −4.9; parallel, 0; 1/4 at 4.02 Å, +1.7; 3/4 at 4.02 Å, +2.6; all at 4.02 Å, +2.7. With the full k-points, and relaxed only where that promised a gain, the best other state lies 1.8 meV per Ce higher. The list leaves out the state without moments, which lies at +401.", "Band gap (MS2): none, or under 0.05 eV, as the valence and conduction bands touch or nearly do. The density of states at the Fermi level, averaged over about 0.1 eV, is 0.22 per eV per atom. Its spin polarisation is 82%, in favour of the majority spin. It isn't a half-metal: the minority spin has a gap of 3.39 eV, but the Fermi level lies 0.07 eV above it."]}, "run_times": {"this_calculation": ["VASP, MS2 single point, 7 runs (12 atoms, light settings): from 4.8 min (72 k-points) to 25 min (3×3×3 k-mesh, spin-polarised) on 4 vCPUs (AMD EPYC), summing to 99 min.", "VASP, MS2 single point, 6 runs (spin-polarised): from 9.4 min (24 atoms, 36 k-points, light settings) to 46 min (24 atoms, 128 k-points) on 16 vCPUs (AMD EPYC), summing to 2.4 h.", "The learned potential PET-OMat, finite-difference Hessian to precondition DFT's relaxation (12 atoms): 12 s on 4 vCPUs (AMD EPYC).", "VASP, MS2 relaxation (12 atoms, 5×5×5 k-mesh, spin-polarised, 4 steps): 18 min on 16 vCPUs (Intel Xeon).", "VASP, MS2 single point with band energies (12 atoms, 256 k-points, bands at 342 k-points, spin-polarised): 56 min on 16 vCPUs (AMD EPYC).", "Together these used 65 vCPU-hours."]}}